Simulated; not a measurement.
{"series": "A metal's adatom takes a ligand from the terrace and desorbs (the metal and its face: Nb on Nb(110); the element that it takes: F; the atoms of that element that it already has: 1; the atoms of that element on the cell's terrace: 4)", "what_changes": "its other ligands, which are O atoms", "about": "These values are gathered from the members' own records, and the series may have further members that aren't given here. A pair of members is compared in the methods that have both. The methods disagree on it if two put it in opposite orders, each by more than any stated margin, and it's otherwise too close to tell if one is within that margin. Signs are counted likewise. A percentage is null where the mean size is within the margin. Agreement between methods doesn't show that they're right.", "quantities": [{"quantity": "the barrier to the ligand's uptake, from the lowest earlier minimum, in eV", "methods_and_checks": ["Plane-wave PAW DFT on slabs in the DFT code, with no zero-point terms. A learned potential proposed the structures, r²SCAN+rVV10 converged them, and any other method is a single point on those. This sort of step hasn't been checked against measurements. In a related check of 14 measured bonds of H, O, Cl and I atoms to metals, r²SCAN+rVV10 overbound by a mean 12% (28% in the four with a halogen), where RPBE erred by 5%. RPBE has no dispersion term, so can put a state that dispersion binds, as it does a large adsorbed molecule, far too high. The methods' agreement is therefore also counted without it. Each member's path starts from just one arrangement. So a difference of several tenths of an eV, or as much as a barrier itself, may only reflect the side from which the ligand comes, or a missed path."], "members": [{"member": "0", "note": "Its own record lists a doubt. It counts from a form of the surface 0.10 eV below the prepared one. The barrier's saddle is that of the approach across the terrace, with the new bond's atoms still 5.3 Å apart. The new bond forms over another saddle than the barrier's, which r²SCAN+rVV10 puts at +0.50 eV from the surface before the step.", "r²SCAN+rVV10": 0.55, "rev-vdW-DF2": 0.46, "RPBE": 0.45}, {"member": "1", "note": "Its own record lists a doubt. The barrier counts from before a move of 1.6 Å to the path's start, whose own saddle wasn't located. Its path ends 0.16 eV above the lowest adsorbed product found. ", "r²SCAN+rVV10": 0.63, "rev-vdW-DF2": 0.55, "RPBE": 0.37}], "agreement": {"margin": 0.03, "all methods but RPBE": {"on_each_member's_sign": {"agree": 2, "disagree": 0}, "on_each_pair's_order": {"agree": 1, "disagree": 0}}, "all methods": {"on_each_member's_sign": {"agree": 2, "disagree": 0}, "on_each_pair's_order": {"agree": 0, "disagree": 1}}, "rev-vdW-DF2 against r²SCAN+rVV10": {"on_each_member's_sign": {"agree": 2, "disagree": 0}, "on_each_pair's_order": {"agree": 1, "disagree": 0}, "mean_difference": -0.085, "mean_absolute_difference_as_percent_of_the_mean_size": 14.4, "mean_absolute_difference_in_changes_between_members_as_percent_of_their_mean_size": 12.5}, "RPBE against r²SCAN+rVV10": {"on_each_member's_sign": {"agree": 2, "disagree": 0}, "on_each_pair's_order": {"agree": 0, "disagree": 1}, "mean_difference": -0.18, "mean_absolute_difference_as_percent_of_the_mean_size": 30.5, "mean_absolute_difference_in_changes_between_members_as_percent_of_their_mean_size": 200.0}}}, {"quantity": "the reaction energy of the ligand's uptake, to the lowest adsorbed product found, in eV", "methods_and_checks": ["Plane-wave PAW DFT on slabs in the DFT code, with no zero-point terms. A learned potential proposed the structures, r²SCAN+rVV10 converged them, and any other method is a single point on those. This sort of step hasn't been checked against measurements. In a related check of 14 measured bonds of H, O, Cl and I atoms to metals, r²SCAN+rVV10 overbound by a mean 12% (28% in the four with a halogen), where RPBE erred by 5%. RPBE has no dispersion term, so can put a state that dispersion binds, as it does a large adsorbed molecule, far too high. The methods' agreement is therefore also counted without it."], "members": [{"member": "0", "note": "Its own record lists a doubt. It counts from a form of the surface 0.10 eV below the prepared one.", "r²SCAN+rVV10": -0.23, "rev-vdW-DF2": -0.34, "RPBE": -0.41}, {"member": "1", "note": "Its own record lists a doubt.", "r²SCAN+rVV10": 0.45, "rev-vdW-DF2": 0.31}]}, {"quantity": "the desorption energy of the lowest adsorbed product found, in eV", "methods_and_checks": ["Plane-wave PAW DFT on slabs in the DFT code, with no zero-point terms. A learned potential proposed the structures, r²SCAN+rVV10 converged them, and any other method is a single point on those. This sort of step hasn't been checked against measurements. In a related check of 14 measured bonds of H, O, Cl and I atoms to metals, r²SCAN+rVV10 overbound by a mean 12% (28% in the four with a halogen), where RPBE erred by 5%. RPBE has no dispersion term, so can put a state that dispersion binds, as it does a large adsorbed molecule, far too high. The methods' agreement is therefore also counted without it."], "members": [{"member": "0", "note": "Its own record lists a doubt.", "r²SCAN+rVV10": 4.55, "rev-vdW-DF2": 4.52, "RPBE": 3.46}, {"member": "1", "note": "Its own record lists a doubt.", "r²SCAN+rVV10": 4.55, "rev-vdW-DF2": 4.1, "RPBE": 2.78}], "agreement": {"margin": 0.03, "all methods but RPBE": {"on_each_member's_sign": {"agree": 2, "disagree": 0}, "on_each_pair's_order": {"agree": 0, "disagree": 0, "too_close_to_tell": 1}}, "all methods": {"on_each_member's_sign": {"agree": 2, "disagree": 0}, "on_each_pair's_order": {"agree": 0, "disagree": 0, "too_close_to_tell": 1}}, "rev-vdW-DF2 against r²SCAN+rVV10": {"on_each_member's_sign": {"agree": 2, "disagree": 0}, "on_each_pair's_order": {"agree": 0, "disagree": 0, "too_close_to_tell": 1}, "mean_difference": -0.24, "mean_absolute_difference_as_percent_of_the_mean_size": 5.3, "mean_absolute_difference_in_changes_between_members_as_percent_of_their_mean_size": null}, "RPBE against r²SCAN+rVV10": {"on_each_member's_sign": {"agree": 2, "disagree": 0}, "on_each_pair's_order": {"agree": 0, "disagree": 0, "too_close_to_tell": 1}, "mean_difference": -1.43, "mean_absolute_difference_as_percent_of_the_mean_size": 31.4, "mean_absolute_difference_in_changes_between_members_as_percent_of_their_mean_size": null}}}, {"quantity": "the reaction energy, to the product in the gas, in eV", "methods_and_checks": ["Plane-wave PAW DFT on slabs in the DFT code, with no zero-point terms. A learned potential proposed the structures, r²SCAN+rVV10 converged them, and any other method is a single point on those. This sort of step hasn't been checked against measurements. In a related check of 14 measured bonds of H, O, Cl and I atoms to metals, r²SCAN+rVV10 overbound by a mean 12% (28% in the four with a halogen), where RPBE erred by 5%. RPBE has no dispersion term, so can put a state that dispersion binds, as it does a large adsorbed molecule, far too high. The methods' agreement is therefore also counted without it."], "members": [{"member": "0", "note": "Its own record lists a doubt. It counts from a form of the surface 0.10 eV below the prepared one.", "r²SCAN+rVV10": 4.32, "rev-vdW-DF2": 4.18, "RPBE": 3.05}, {"member": "1", "note": "Its own record lists a doubt.", "r²SCAN+rVV10": 5.0, "rev-vdW-DF2": 4.41, "RPBE": 2.94}], "agreement": {"margin": 0.03, "all methods but RPBE": {"on_each_member's_sign": {"agree": 2, "disagree": 0}, "on_each_pair's_order": {"agree": 1, "disagree": 0}}, "all methods": {"on_each_member's_sign": {"agree": 2, "disagree": 0}, "on_each_pair's_order": {"agree": 0, "disagree": 1}}, "rev-vdW-DF2 against r²SCAN+rVV10": {"on_each_member's_sign": {"agree": 2, "disagree": 0}, "on_each_pair's_order": {"agree": 1, "disagree": 0}, "mean_difference": -0.365, "mean_absolute_difference_as_percent_of_the_mean_size": 7.8, "mean_absolute_difference_in_changes_between_members_as_percent_of_their_mean_size": 66.2}, "RPBE against r²SCAN+rVV10": {"on_each_member's_sign": {"agree": 2, "disagree": 0}, "on_each_pair's_order": {"agree": 0, "disagree": 1}, "mean_difference": -1.67, "mean_absolute_difference_as_percent_of_the_mean_size": 35.7, "mean_absolute_difference_in_changes_between_members_as_percent_of_their_mean_size": 116.2}}}]}